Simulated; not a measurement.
{"formula": "Cu4AgAu5", "space_group": "P4/mmm", "property": "electric field gradients and quadrupole couplings", "method": {"name": "r²SCAN", "program": "dft", "known_error": "These runs use's own PAW data, which differ from the ground state's."}, "notes": ["The gradients are for atoms at rest. Vzz is the tensor's principal value of largest size. A coupling is the size of eQVzz/h, for the isotope's tabulated quadrupole moment Q (Stone, IAEA, INDC(NDS)-0833, 2021). A site's number counts its element's sites in the structure's order.", "Spin–orbit coupling is left out, which can move the gradients at and beside Au. In our tests it moved some heavy elements' by next to nothing, and Bi's in Bi₂Se₃ by over half."], "caution": "Some of these results are doubtful; see the notes after them.", "values": {"sites": {"Cu1": {"Vzz_1e21_V_per_m2": -0.81, "asymmetry": 0.0, "isotope": "63Cu", "quadrupole_coupling_size_MHz": 4.33, "highest_NQR_line_MHz": 2.17}, "Cu2": {"Vzz_1e21_V_per_m2": -0.76, "asymmetry": 0.0, "isotope": "63Cu", "quadrupole_coupling_size_MHz": 4.05, "highest_NQR_line_MHz": 2.03}, "Ag": {"Vzz_1e21_V_per_m2": -2.1, "asymmetry": 0.0}, "Au1": {"Vzz_1e21_V_per_m2": 6.15, "asymmetry": 0.0, "Vzz_axis": "along c", "isotope": "197Au", "quadrupole_coupling_size_MHz": 81.4, "highest_NQR_line_MHz": 40.7}, "Au2": {"Vzz_1e21_V_per_m2": 6.07, "asymmetry": 0.0, "Vzz_axis": "along c", "isotope": "197Au", "quadrupole_coupling_size_MHz": 80.3, "highest_NQR_line_MHz": 40.1}, "Au3": {"Vzz_1e21_V_per_m2": 5.89, "asymmetry": 0.0, "Vzz_axis": "along c", "isotope": "197Au", "quadrupole_coupling_size_MHz": 77.9, "highest_NQR_line_MHz": 38.9}}}, "structure": {"cell": {"a": 2.879, "c": 18.207}, "sites": [["Cu", "2g", 0, 0, 0.211], ["Cu", "2g", 0, 0, 0.4037], ["Ag", "1a", 0, 0, 0], ["Au", "1d", 0.5, 0.5, 0.5], ["Au", "2h", 0.5, 0.5, 0.1153], ["Au", "2h", 0.5, 0.5, 0.3073]], "relaxed_in": "r²SCAN", "starting_structure": "a calculated one from the Alexandria database"}, "ground_state": {"method": "r²SCAN", "program": "dft", "energy_above_hull_meV_per_atom": 0, "magnetic_order": "none"}, "notes_on_the_results": {"notes": ["By Löwdin's projections in the DFT code, Au1's d orbitals hold 9.76 electrons, and dxy + dx²−y² − (dxz + dyz)/2 − dz² is −0.01, with z along the axis of Vzz; Au2's d orbitals hold 9.77 electrons, and dxy + dx²−y² − (dxz + dyz)/2 − dz² is −0.01, with z along the axis of Vzz; Au3's d orbitals hold 9.76 electrons, and dxy + dx²−y² − (dxz + dyz)/2 − dz² is −0.01, with z along the axis of Vzz. These counts move charge from anions to cations, so they compare only between sites with like neighbours, and to about 0.03 electron. A positive imbalance makes Vzz more positive, but uneven p orbitals, which aren't counted, often outweigh it.", "The gradient at Au1, Au2 and Au3 is less sure than the known error says. Those of linear gold(I) were 11 to 38% too small, and those of square-planar gold(III) up to 1.9 mm/s off, most of all where the measured one is near zero.", "At Cu1, Cu2 and Ag, a coarser mesh of k-points may change the gradient by up to a quarter, or by 0.04 × 10²¹ V/m² where it is small."]}, "run_times": {"this_property": ["r²SCAN single point with electric field gradients (10 atoms, 2,646 k-points): 2.3 min on 4 vCPUs (Intel Xeon).", "r²SCAN single point with electric field gradients on a coarser k-mesh as a check (10 atoms, 1,296 k-points): 49 s on 4 vCPUs (Intel Xeon).", "r²SCAN single point (10 atoms, 576 k-points): 42 s on 4 vCPUs (AMD EPYC).", "Together these used 15 vCPU-minutes."]}}